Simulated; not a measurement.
{"formula": "BaSi(PO4)2", "space_group": "C2/m", "property": "point defect", "of": {"defect": "F on O's site", "site": ["O", "4i", 0.3203, 0, 0.8793]}, "method": {"name": "r²SCAN supercell at one k-point, searched from several starting structures in PBEsol, corrected for its size, and set against HSE06's band edges", "program": "VASP 6.6.1, with our DFT code for the band edges and the permittivity, and pydefect 0.10.1 for the correction", "known_error": "Twenty donors' levels were 0.15 eV from measured ones on average, but the seven deeper than 0.1 eV were 0.4 off and the worst 1.4; formation energies were 0.5 eV off for Schottky and Frenkel pairs, nearly all in halides, and a like calculation of neutral oxygen vacancies was 0.8 eV off."}, "notes": ["A charge more negative than −1 would be unusual for this defect, and isn't counted. Its last electrons may be trapped on the host's atoms beside it. Whether a charge more negative than −1 is stable isn't known, since that turns on an energy that this method can't give.", "The remaining notes are on the crystal's structure and ground state.", "The gap in r²SCAN is typically 20 to 30% too narrow, by our tests."], "caution": "Some of these results are doubtful; see the notes after them.", "structure": {"cell": {"a": 7.902, "b": 4.974, "c": 7.658, "beta": 94.73}, "sites": [["Ba", "2a", 0, 0, 0], ["Si", "2c", 0, 0, 0.5], ["P", "4i", 0.3658, 0, 0.6909], ["O", "4i", 0.2171, 0, 0.5524], ["O", "4i", 0.3203, 0, 0.8793], ["O", "8j", 0.0233, 0.2478, 0.3348]], "relaxed_in": "r²SCAN", "starting_structure": "a calculated one from the Open Quantum Materials Database"}, "values": {"host_band_gap_eV": 7.39, "stable_charges": [1, -1], "further_charges_may_be_stable": true, "transition_levels": [{"charges": "+1/-1", "above_valence_band_eV": 4.2, "below_conduction_band_eV": 3.2}], "formation_energy_with_fermi_level_at_valence_band_top_eV": {"+1": -2.4, "0": 2.52, "-1": 5.99}, "formation_energy_with_fermi_level_in_mid_gap_eV": 1.3, "growth_for_these_energies": {"favours_the_defect": "most", "chemical_potentials_from_elements_at_0_K_eV": {"F": -3.66, "O": -3.15}, "in_equilibrium_with": ["elemental P", "solid BaSiF₆ from the Materials Project", "solid BaP₂O₆ from the Materials Project", "solid SiP₂O₇ from the Materials Project"]}}, "ground_state": {"method": "r²SCAN", "program": "our DFT code", "energy_above_hull_meV_per_atom": 0, "magnetic_order": "none"}, "notes_on_the_results": {"notes": ["Charges from +1 to −3 were calculated, in a supercell of 96 atoms whose images lie 10.5 Å apart. There, at one mean-value k-point, away from Γ, VASP relaxed 20 defect structures with PBEsol, and then, with r²SCAN, the best at each charge that the defect held. A relaxation stops, often at its first step in the second functional, once it is predicted to gain under 4 meV more in the first or 8 meV in the second, and that gain is counted. One that runs out of steps may have up to 50 meV left. The size correction (after Kumagai and Oba) uses a static permittivity of 7.1 to 9.3 by axis. Of three sites it is on the one that is lowest at a charge of +1, by 0.31 and 0.32 eV in PBEsol. Its other charges were started only there, and on another site its levels may differ.", "Aligned by the mean electrostatic potential, HSE06's valence-band top lies 0.87 eV below r²SCAN's, and its conduction-band bottom 0.32 eV above r²SCAN's, whose gap is 6.20 eV with the supercell's settings. Unless it is said below, a deep level stays put while those edges move, so its depth changes by that edge's shift.", "The level (+1/−1) takes more than one electron at once (negative U), and there the charge 0 lies 0.73 eV higher.", "At a charge of +1, it has 1 P at 1.60 Å, where O had 1 P at 1.52 Å. At a charge of −1, it has 3 Ba at 2.56 to 2.73 Å, 5 O at 2.72 to 2.93 Å and 2 P at 2.86 to 3.03 Å, where O had 1 P at 1.52 Å, and lies 1.5 Å off the site. At a charge of −3, it has 3 Ba at 2.47 to 2.80 Å, 5 O at 2.58 to 2.92 Å and 2 P at 2.79 to 3.00 Å, where O had 1 P at 1.52 Å and 1 Ba at 2.97 Å, and lies 1.9 Å off the site, and one P atom has moved 0.8 Å off its site.", "The following capture's numbers are only for information, and aren't settled, since the energy of one of its two charges isn't. At a charge of −3 the defect can capture a hole from the valence-band top, which frees 7.24 eV. The atoms then move, by 7.1 amu^½ Å in mass-weighted distance, and give 1.59 eV to phonons, so the emission peaks at 5.65 eV. Of that relaxation, 0.42 eV is the correction for the cell's size, mostly for the ions' polarisation beyond it. The motion and its forces are only those within the cell. By the forces that set off that motion, the phonons' mean energy is 63 meV, and so the Huang–Rhys factor is 25. That makes the band 0.75 eV wide at half its height in the cold, and 0.81 eV at 300 K. The two states' parabolas cross 5.0 eV up, which is the classical barrier to capture without light. Any error in HSE06's gap passes into these energies. This capture is at the level (−2/−3), 7.24 eV above the valence-band top and 0.16 eV below the conduction-band bottom. That isn't among the levels above, since the state at a charge of −2 misses being stable by 0.14 eV where it comes nearest. In that state, with one unpaired electron and 48% of the atoms' spin on one Ba and one P, it has 3 Ba at 2.50 to 2.73 Å, 5 O at 2.64 to 2.95 Å and 1 P at 2.88 Å, where O had 1 P at 1.52 Å (of which 1 P is now 3.15 Å away), and lies 1.8 Å off the site.", "These numbers aren't settled, and are only for information. With the Fermi level at the valence-band top, the formation energy came out at 13.51 eV at a charge of −2 and 20.75 eV at −3. Counted from the valence-band top, the runs put the level (−1/−3) at 7.38 eV.", "F₂ and O₂ are taken as no richer than at 1000 K and 1 bar, and all else is at 0 K. With the Fermi level less than 2.40 eV above the valence-band top, or less than 1.41 eV below the conduction-band bottom, its energy is below zero, so it would form until it had pushed the Fermi level back.", "Only the nearest neighbours are listed, so longer bonds may be left out. HSE06 often makes so wide a gap too narrow, by a few tenths of an eV or, in the widest, by over 2 eV, so levels may lie further from one edge or both than is given, and one just inside the true gap may be missed. The edges' error also passes into the formation energies of charged states, and of those with a shallow or localised carrier."]}, "run_times": {"this_property": ["Our DFT code, r²SCAN single point (12 atoms, 64 k-points): 7 s on 4 vCPUs (AMD EPYC).", "Our DFT code, HSE06 single point with band energies (12 atoms, 36 k-points, bands at 2 k-points): 30 s on 16 vCPUs (AMD EPYC).", "Our DFT code, r²SCAN single point with band energies (12 atoms, 147 k-points, bands at 4 k-points): 12 s on 4 vCPUs (AMD EPYC).", "Our DFT code, r²SCAN DFPT Γ-point phonons, permittivity and Born charges with their ground state (12 atoms, 64 k-points, further k-points of its own for the field's response): 18 s on 16 vCPUs (AMD EPYC).", "pydefect, finite-size charge corrections, 23 runs: 2 to 3 s each on 4 vCPUs (AMD EPYC), summing to 55 s.", "Its runs, timed or not, include those on the perfect crystal, and any on an element, but not those behind its hull of competing phases."]}}